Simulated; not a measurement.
{"formula": "Cs3YU2Se6", "space_group": "C2/m", "property": "refractive index and optical absorption", "method": {"name": "r²SCAN+rVV10 by independent particles, moved to HSE06's gap, without excitons, local fields, phonons or spin–orbit coupling", "program": "dft", "known_error": "In our test on PbTe, whose gap spin–orbit coupling nearly closes, this method falsely made it a solar cell of 28% efficiency."}, "notes": ["Spin–orbit coupling, which is left out, splits a partly filled f shell, and may change the gap and this spectrum markedly.", "The onsets share the error of HSE06's gap. We have no test on such magnets, and in our tests on four magnetic dioxides of actinides HSE06 missed the measured gap by 0.3 eV on average.", "The remaining notes are on the crystal's structure and ground state.", "A partly filled 5f shell has several states in r²SCAN, and a calculation can end in one that is up to 0.1 eV per atom above the lowest, with another gap and another ranking of the magnetic orders.", "The ground state's moments on uranium are the spins alone, without the orbital moments that spin–orbit coupling brings. The real moments on uranium, and their order, may be quite different, or they may vanish.", "r²SCAN puts the filled 5f levels of uranium too high and the empty ones too low, so the real gap may be much wider than r²SCAN's.", "The ground state's band edges weren't searched for again with spin–orbit coupling, so its gap with that may be too wide. The ground state's two gaps alone don't show whether spin–orbit coupling has inverted the bands.", "With spin–orbit coupling a gap in r²SCAN+rVV10 is usually too narrow, unless the bands are inverted, so it needn't be nearer the real one than the gap without.", "r²SCAN+rVV10 can choose the wrong magnetic order, or give one to a crystal that really has none."], "caution": "Some of these results are doubtful; see the notes after them.", "structure": {"cell": {"a": 7.436, "b": 12.88, "c": 8.711, "beta": 106.54}, "sites": [["Cs", "2a", 0, 0, 0], ["Cs", "4g", 0, 0.3323, 0], ["Y", "2d", 0, 0.5, 0.5], ["U", "4h", 0, 0.1665, 0.5], ["Se", "4i", 0.2367, 0, 0.6905], ["Se", "8j", 0.2268, 0.3365, 0.6899]], "relaxed_in": "r²SCAN+rVV10", "starting_structure": "a calculated one from the Alexandria database"}, "values": {"refractive_index_at_long_wavelengths": 2.55, "electronic_permittivity": 6.53, "refractive_index_at_589_nm": 2.1, "refractive_index_at_589_nm_by_polarisation": {"at 22° from b": 1.96, "at 23° from a": 2.13, "nearly perpendicular to the ab plane": 2.27}, "birefringence_at_long_wavelengths": 0.482, "birefringence_at_589_nm": 0.309, "abbe_number": null, "onset_of_direct_absorption_at_1_per_μm_eV": 1.1, "onset_above_band_gap_eV": 0.0, "onset_of_direct_absorption_at_10_per_μm_eV": 1.32, "direct_absorption_at_589_nm_per_μm": 13, "efficiency_of_an_ideal_solar_cell_0.5_μm_thick_by_direct_absorption_percent": 32.6}, "ground_state": {"method": "r²SCAN+rVV10", "program": "dft", "energy_above_hull_meV_per_atom": 4, "magnetic_order": "antiferromagnetic"}, "notes_on_the_results": {"notes": ["Spin–orbit coupling takes much of r²SCAN+rVV10's gap, so this spectrum, which lacks it, may be far from the real one.", "Every transition is moved up by 0.85 eV, which makes the least direct gap 1.10 eV, as in HSE06. That is also its band gap.", "The transition across r²SCAN+rVV10's least direct gap is weak: its Kane energy 2|p|²/m is 0.16 eV, as a mean over polarisations. That is summed over the 2 transitions within about 0.03 eV of the lowest. The first transition at that point whose mean Kane energy is 1 eV or more lies 2.56 eV higher.", "Some polarisation reaches 1 per μm at 1.10 eV, and at 1.19 eV all of them do, a spread of 0.09 eV. The first polarisation lies at 16° from b and the last at 7° from c, 88° apart.", "Up to 8 eV, the mean ε₂, smoothed by 0.1 eV, has peaks of 4.0 at 1.4 eV and 5.2 at 5.0 eV.", "Light of 589 nm lies above the direct gap, so the index there is the real part of a complex one, which we haven't tested and which can change fast with the wavelength. The mean index doesn't rise from 656 nm to 486, where it is 2.20 and 2.16, so it has no Abbe number.", "Sunlight (AM1.5G) offers 44.3 mA/cm² above the band gap of 1.10 eV, of which a film 500 nm thick on a mirror, with no reflection at its front, absorbs 44.1. With only the radiative loss of a perfect absorber with that gap, a film's efficiency would be 32.6%. That is as uncertain as the absorption near the edge.", "The shift exceeds the gap that it corrects, so the strength of the absorption near the edge is uncertain. Where that absorption is strong, the index is uncertain too, even at long wavelengths. In a magnet one shift for all transitions is crude, and those within an ion's own shell, which colour many such crystals, are missing. With uranium, spin–orbit coupling could lower the edge by anything from almost nothing to about 1.2 eV, and no value from this spectrum is corrected for that. If p, d or f levels of uranium form a band edge, spin–orbit coupling mixes them, which can brighten a weak or forbidden transition, though not one that parity forbids, and can shrink the spread between polarisations. r²SCAN+rVV10 misplaces the f levels of uranium, so the transitions from or to them are unreliable."]}, "run_times": {"this_property": ["HSE06 single point with band energies, 2 runs (24 atoms, 12 k-points, bands at 8 k-points, spin-polarised): 80 to 89 min each on 32 vCPUs (Intel Xeon).", "PBEsol+U single point, 2 runs (24 atoms, 4 k-points, spin-polarised): 41 s to 16 min each on 4 vCPUs (Intel Xeon).", "PBEsol+U search for the lowest filling of the orbitals (24 atoms, 4 k-points, spin-polarised, light settings): 13 min on 4 vCPUs (Intel Xeon).", "r²SCAN+rVV10 single point with independent-particle optics, with its SCF unconverged, 4 runs (24 atoms, 60 k-points, spin-polarised): from 8.7 min (195 empty bands) to 20 min (1 k-point for the optics, 90 empty bands) on 16 vCPUs (Intel Xeon), summing to 59 min.", "r²SCAN+rVV10 single point with independent-particle optics, 2 runs (24 atoms, 60 k-points, spin-polarised): 30 min (1 k-point for the optics, 90 empty bands) and 3.0 h (195 empty bands, k·p interpolation between the k-points) on 32 vCPUs (Intel Xeon).", "Together these used 221 vCPU-hours."]}}